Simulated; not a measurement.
{"formula": "TiFeIrGa", "space_group": "F-43m", "property": "magnetic ground state among collinear orders", "method": {"name": "r²SCAN", "program": "dft", "known_error": "On insulators without a U in our tests, it told rightly whether a magnet has a net moment or is an antiferromagnet in 124 of 135, missed measured ordered moments by 0.4 μB on average, and gave an order to 9 of 22 that really have none. Its competing phases and elements may have used one too. Put on one zero, their energies agreed within 0.13 meV per atom in nine of ten, but about one magnetic run in fifty ended in another state."}, "notes": ["The moments are spins alone, and a site's is that within a sphere whose radius is about 0.4 of its atom's shortest bond.", "The values with spin–orbit coupling rest on a further run, with no atom moved and the spins started along c. All the others leave it out.", "r²SCAN puts the magnetic metals Cr, Fe and Co too low in energy beside many of their compounds, so one that has been made can seem unstable, most of all where that element is among its competing phases.", "The ground state's two gaps alone don't show whether spin–orbit coupling has inverted the bands."], "caution": "Some of these results are doubtful; see the notes after them.", "values": {"magnetic_order": "antiferromagnetic", "kind_of_order_is_decided_in_this_method": true, "net_moment_μB_per_formula_unit": 0.0, "site_moments_μB": {"Ti": [0.06, -0.06], "Fe": [0.84, -0.84]}, "with_spin_orbit": {"sizes_of_spin_moments_μB": {"Fe": 0.83}}, "without_it_on_the_same_k_points": {"sizes_of_spin_moments_μB": {"Fe": 0.83}}}, "structure": {"cell": {"a": 5.968}, "sites": [["Ti", "4a", 0, 0, 0], ["Fe", "4c", 0.25, 0.25, 0.25], ["Ir", "4d", 0.75, 0.75, 0.75], ["Ga", "4b", 0.5, 0.5, 0.5]], "relaxed_in": "r²SCAN", "starting_structure": "a calculated one from the Alexandria database"}, "ground_state": {"method": "r²SCAN", "program": "dft", "energy_above_hull_meV_per_atom": 46}, "notes_on_the_results": {"notes": ["Spins are opposed in half of the Fe–Fe pairs at 4.22 Å and in all at 5.97 Å. The spins form alternating (111) layers, 3.4 Å apart.", "This is the lowest state found from five collinear starts. With the two compared states relaxed and with the full k-points, this state lies 10.2 meV per Fe below the state without moments.", "Calculated moments can open a gap as narrow as this crystal's in one that is really a metal, as r²SCAN's do in TaSe₂, though a real gap may also be wider."]}}